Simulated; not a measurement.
{"formula": "CsKLiI3", "space_group": "Cmcm", "property": "relaxed structure and formation energy", "method": {"name": "r²SCAN+rVV10", "program": "our DFT code"}, "notes": ["A learned potential took the relaxation's first steps, and DFT finished it. No distortion of lower symmetry was looked for, except any that an order of spins or orbitals brings, so the crystal may be unstable against one.", "The values with spin–orbit coupling rest on a further run, with no atom moved. All the others leave it out. In our tests on six compounds, our DFT code and VASP differed by 0.01 eV per atom on average in the coupling's effect on the formation energy.", "The hull is built from a list of measured and predicted phases of these elements, in the same method. Most of those were relaxed by a learned potential and then loosely by DFT, which in a few left the potential's cell as it was.", "A label such as I1 counts that element's sites, in the structure's order.", "The formation energy is relative to bcc Cs, bcc K, bcc Li and solid I₂.", "Our list of phases has no other structure of this formula, so none was compared.", "The gap of a halide in r²SCAN+rVV10 is typically 25 to 35% too narrow, by our tests.", "With spin–orbit coupling a gap in r²SCAN+rVV10 is usually too narrow, so it needn't be nearer the real one than the gap without."], "structure": {"cell": {"a": 4.886, "b": 16.067, "c": 12.97}, "sites": [["Cs", "4c", 0, 0.261, 0.25], ["K", "4a", 0, 0, 0], ["Li", "4c", 0, 0.5446, 0.25], ["I", "4c", 0, 0.9471, 0.25], ["I", "8f", 0, 0.3596, 0.5747]], "relaxed_in": "r²SCAN+rVV10", "before_relaxation": {"source": "a calculated one from the Alexandria database", "space_group": "Cmcm", "cell": {"a": 4.921, "b": 16.718, "c": 13.611}, "sites": [["Cs", "4c", 0, 0.2573, 0.25], ["K", "4a", 0, 0, 0], ["Li", "4c", 0, 0.54, 0.25], ["I", "4c", 0, 0.9445, 0.25], ["I", "8f", 0, 0.3657, 0.5844]]}}, "values": {"formation_energy_eV_per_atom": -1.605, "energy_above_hull_meV_per_atom": 16, "cohesive_energy_eV_per_atom": 2.88, "band_gap_eV": 4.54, "gap_is_direct": true, "least_direct_gap_eV": 4.54, "density_g_per_cm3": 3.65, "volume_Å3_per_atom": 42.43, "magnetic_order": "none", "formation_energy_with_spin_orbit_eV_per_atom": -1.591, "band_gap_with_spin_orbit_eV": 4.26, "least_direct_gap_with_spin_orbit_eV": 4.26, "dimensions_of_bonding": 3, "is_polar": false, "nearest_neighbours_Å": {"Li–I": 2.74, "K–I": 3.35, "Cs–I": 3.86}, "neighbours": {"Cs": "8 I (6 at 3.86 and 2 at 4.50 Å) and 2 Li at 4.25 Å [1 more I at 5.04 Å]", "K": "6 I (2 at 3.35 and 4 at 3.46 Å) [KI₆ octahedron, angles 84 to 96°]", "Li": "4 I (2 at 2.74 and 2 at 2.90 Å) [LiI₄ tetrahedron, angles 108 to 115°]", "I1": "2 Li at 2.90 Å (115° apart), 2 K at 3.35 Å and 2 Cs at 3.86 Å", "I2": "1 Li at 2.74 Å, 2 K at 3.46 Å and 3 Cs (2 at 3.86 and 1 at 4.50 Å)"}, "lowest_mixture_of_other_formulas": [{"formula": "K2LiI3", "space_group": "Pnma", "share_of_atoms": 0.5, "formation_energy_eV_per_atom": -1.585, "structure_is_from": "Alexandria"}, {"formula": "Cs3Li2I5", "space_group": "C2/m", "share_of_atoms": 0.417, "formation_energy_eV_per_atom": -1.628, "structure_is_from": "the Materials Project"}, {"formula": "CsI", "space_group": "Pm-3m", "share_of_atoms": 0.083, "formation_energy_eV_per_atom": -1.802, "structure_is_from": "the Materials Project"}], "energy_above_that_mixture_meV_per_atom": 16}, "notes_on_the_results": {"notes": ["Through its 4 I, Li shares corners with 2 Li (Li–I–Li 115°). That count leaves out Cs and K.", "No moments survive from a start with parallel spins.", "The band gap is direct, at Γ."], "on_the_method": {"known_error": "On compounds with a large volume per atom in our tests, it missed measured formation enthalpies by 0.06 eV per atom and volumes by 1.7% on average. Its competing phases and elements may have used any of our builds. Put on one zero, their energies agreed within 0.13 meV per atom in nine of ten, but about one magnetic run in fifty ended in another state."}}, "run_times": {"relaxation_and_ground_state": ["The learned potential PET-MAD, first guess at the structure, which DFT may not use (12 atoms): 19 s on 4 vCPUs (AMD EPYC).", "Our DFT code, r²SCAN+rVV10 single point, 2 runs (12 atoms): 11 s (12 k-points) and 21 s (24 k-points, spin-polarised) on 4 vCPUs (Intel Xeon).", "Our DFT code, r²SCAN+rVV10 relaxation, 2 runs (12 atoms): 12 s (24 k-points, 7 steps) and 12 s (96 k-points, 2 steps) on 16 vCPUs (Intel Xeon).", "Our DFT code, r²SCAN+rVV10 single point with band energies (12 atoms, 24 k-points, bands at 48 k-points): 9 s on 16 vCPUs (Intel Xeon).", "Our DFT code, r²SCAN+rVV10 single point with band energies (12 atoms, 24 k-points, bands at 4 k-points): 15 s on 4 vCPUs (Intel Xeon).", "Our DFT code, r²SCAN+rVV10+SOC single point with band energies, 2 runs (12 atoms, 12 k-points): 14 s (bands at 8 k-points) and 16 s (with a search for the band edges over many further k-points) on 16 vCPUs (Intel Xeon).", "Together these used 21 vCPU-minutes."]}}